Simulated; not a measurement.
{"material": "amorphous Si₆₃Ge₂₇Na₁₀ oxide", "nominal_atomic_percent": {"Ge": 9.47, "Na": 3.51, "O": 64.91, "Si": 22.11}, "how_its_cells_were_made": "The learned potential PET-MAD-S 1.6 cooled 6 melts of about 100 atoms (starting temperature 3800 to 4300 K) at 83 to 94 K/ps, with its pressure corrected to DFT's, to 45% of their starting temperature, and then to 300 K in a few ps. VASP, in r²SCAN+rVV10 without spin, then relaxed each glass's atoms and volume at 0 K. Springs kept the hot anions from pairing. So fast a quench leaves more disorder than a real glass has, and the composition may really crystallise or unmix.", "cell": "Number 3 of 6. One cell's values scatter about the glass's.", "atoms_in_the_cell": {"Ge": 10, "Na": 2, "O": 65, "Si": 22}, "structure": {"method": "A learned potential's quench, last relaxed in r²SCAN+rVV10 by our DFT code.", "cubic_cell_side_angstrom": 11.058, "positions_angstrom": {"Ge": [[0.5, 7.33, 10.63], [4.3, 3.56, 10.68], [9.44, 5.08, 10.72], [8.63, 5.37, 2.66], [0.8, 1.58, 3.26], [0.26, 4.13, 1.99], [3.44, 2.58, 4.21], [5.34, 4.91, 4.09], [5.59, 0.94, 0.96], [0.76, 3.26, 5.44]], "Na": [[2.51, 4.49, 7.6], [1.38, 6.63, 3.91]], "O": [[8.54, 3.19, 6.61], [1.11, 0.35, 0.21], [4.91, 8.37, 9.8], [0.53, 3.11, 7.22], [2.91, 10.25, 6.51], [1.88, 4.76, 2.36], [1.73, 10.17, 8.98], [7.13, 1.55, 0.4], [0.87, 1.5, 5.1], [6.88, 9.72, 7.42], [2.79, 4.39, 11.02], [2.47, 6.81, 6.93], [10.39, 5.54, 2.53], [4.32, 1.92, 0.22], [6.41, 4.38, 5.35], [10.92, 0.48, 7.77], [4.57, 5.66, 7.04], [2.53, 3.61, 5.31], [5.63, 4.39, 0.38], [4.54, 1.46, 5.0], [0.1, 3.21, 3.59], [10.75, 0.27, 3.04], [0.65, 8.9, 7.08], [3.03, 8.05, 5.02], [7.54, 8.16, 9.47], [9.4, 9.4, 8.05], [9.93, 6.75, 10.51], [0.57, 2.25, 9.63], [5.94, 6.09, 9.22], [3.01, 9.61, 0.04], [6.3, 5.47, 2.7], [8.23, 6.97, 3.21], [4.19, 6.06, 4.62], [8.08, 2.06, 8.98], [1.16, 9.65, 4.38], [5.56, 0.66, 2.68], [7.73, 8.4, 5.31], [1.59, 6.71, 0.77], [5.23, 8.02, 6.27], [4.04, 6.13, 1.54], [9.64, 9.15, 3.46], [0.47, 2.34, 1.44], [4.52, 3.61, 3.29], [6.01, 10.31, 4.98], [2.37, 1.36, 7.9], [5.46, 10.44, 0.21], [0.36, 9.02, 10.99], [10.89, 4.28, 0.21], [9.63, 1.24, 10.97], [8.5, 4.12, 3.92], [6.63, 4.03, 7.95], [10.9, 6.46, 7.45], [10.07, 10.38, 5.64], [2.53, 1.73, 2.97], [8.65, 5.63, 6.14], [10.2, 7.3, 5.05], [7.87, 10.7, 9.73], [4.2, 10.7, 8.89], [4.33, 3.92, 8.96], [3.62, 10.34, 3.93], [1.48, 7.29, 9.2], [8.25, 4.93, 0.97], [8.95, 4.5, 9.14], [0.15, 4.95, 5.4], [6.33, 7.01, 0.52]], "Si": [[1.54, 10.03, 10.59], [8.01, 4.27, 5.48], [8.9, 7.97, 4.28], [10.56, 10.07, 7.15], [3.95, 6.97, 6.01], [2.66, 9.6, 5.01], [6.42, 9.09, 5.98], [2.85, 10.87, 8.0], [1.14, 7.44, 7.62], [6.21, 7.44, 10.02], [8.17, 1.12, 10.29], [2.61, 5.51, 1.12], [0.79, 1.76, 8.1], [5.61, 5.76, 1.25], [8.1, 3.46, 8.19], [4.97, 0.15, 4.12], [0.14, 1.61, 11.05], [7.91, 9.51, 8.65], [4.39, 9.81, 10.25], [10.22, 6.03, 6.06], [5.37, 4.98, 8.23], [10.69, 10.16, 4.16]]}}, "density": {"method": "The volume that VASP's r²SCAN+rVV10 gave after the learned potential's quench.", "known_error": "It was 4% from the measured density (root mean square) in 45 oxide glasses and dense films.", "g_per_cm3": 2.98}, "thermal_conductivity": {"method": "Calculated by the harmonic theory of Allen and Feldman, in r²SCAN+rVV10 without spin, by our plane-wave PAW DFT code. That relaxed the cell's atoms again at its volume, to 0.003 eV/Å, and found its force constants by perturbation theory, at 500 eV and Γ. They were interpolated to 4×4×4 wavevectors, with the long-ranged forces of the Born charges. A mode's diffusivity sums its couplings to the others by the heat flux, and we gave that sum's delta function a Gaussian's standard deviation of 1.4 meV, which is four spacings of the lower half of the modes. The modes have Bose–Einstein statistics, and the structure is frozen at every temperature. Anharmonicity, the long free paths of sound waves, any electrons' heat and a film's interfaces are left out.", "known_error": "It usually reads low, and it failed its check on films. For about 55 bulk oxide glasses at room temperature, it gave a median 0.8 of the measured value, and 0.65 to 1.1 for eight in ten. About a quarter of those were measured as diffusivities, which we multiplied by our own heat capacities. For 19 oxide and nitride films the median was 0.8 too, but that range was 0.5 to 1.6, and it predicted the changes between one laboratory's films no better than assuming none. In–Zn and In–Ga–Zn oxides read 0.45 to 0.75, and no oxide of Hf or Zr could be checked. Other temperatures are nearly unchecked, and the cold values can be much lower still, as Si₃N₄'s was at 100 K.", "at_300_k_w_per_m_k": 0.805, "along_x_y_and_z_at_300_k_w_per_m_k": [0.871, 0.829, 0.715], "by_temperature_w_per_m_k": {"100 K": 0.439, "150 K": 0.589, "200 K": 0.687, "250 K": 0.755, "300 K": 0.805, "400 K": 0.873, "500 K": 0.915, "600 K": 0.943}}, "dielectric_response": {"method": "Perturbation theory in r²SCAN+rVV10 by our DFT code, on a shifted 2×2×2 mesh, with the ions' part from the harmonic modes at Γ. One soft mode can dominate that part in a cell.", "known_error": "These weren't themselves checked against measurements. In 356 oxide cells both constants were a median 2% above those of a method in VASP, whose static constant erred by about 25% against measured oxides. That one was 1.6 to 1.8 times too high for five of nine films with much La or Zr, and only 0.4 to 0.6 of the four highest measured constants, those of Nb₂O₅, SrTa₂O₆, LaLuO₃ and a bismuth borate.", "electronic_dielectric_constant": 2.45, "static_dielectric_constant": 5.56, "mean_born_charges_e": {"Ge": 3.26, "Na": 1.14, "O": -1.67, "Si": 3.34}}, "run_times": ["r²SCAN+rVV10 relaxation, perturbation theory with a field and Allen–Feldman sums in our DFT code (99 atoms): 378 s on 16 vCPUs (AMD EPYC)."]}